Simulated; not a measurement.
{"formula": "Ta2MnB2", "space_group": "P4/mbm", "property": "magnetic ground state among collinear orders", "method": {"name": "r²SCAN", "program": "dft", "known_error": "On metals of V to Ni other than oxides and halides in our tests, it told rightly whether a magnet has a net moment or is an antiferromagnet in 82 of 96, made strong magnets' net moments 14% too large on average, and gave moments to 13 of 22 that have no magnetic order. Its competing phases and elements may have used any of our builds. Put on one zero, their energies agreed within 0.13 meV per atom in nine of ten, but about one magnetic run in fifty ended in another state."}, "notes": ["The moments are spins alone, and a site's is that within a sphere whose radius is about 0.4 of its atom's shortest bond.", "The values with spin–orbit coupling rest on a further run, with no atom moved and the spins started along c. All the others leave it out.", "Plain r²SCAN's moments in the antiferromagnetic metals that we tested were about right where the measured ones are large, but 1 to 2 μB too high where those are about 2 μB or less. Plain r²SCAN also gives moments, small or large, to many metals that have no magnetic order."], "caution": "Some of these results are doubtful; see the notes after them.", "values": {"magnetic_order": "antiferromagnetic", "kind_of_order_is_decided_in_this_method": true, "net_moment_μB_per_formula_unit": 0.0, "site_moments_μB": {"Ta": [0.07, -0.07, 0.0], "Mn": [1.36, -1.36]}, "with_spin_orbit": {"sizes_of_spin_moments_μB": {"Mn": 1.31}}, "without_it_on_the_same_k_points": {"sizes_of_spin_moments_μB": {"Mn": 1.3}}, "list_of_orders": [{"order": "the ground state's order (spins opposed in none of the Mn–Mn pairs at 3.30 Å, half at 4.11 Å and all at 5.81 Å)", "energy_meV_per_magnetic_atom": -28}, {"order": "spins opposed in none of the Mn–Mn pairs at 3.30 Å, half at 4.11 Å and half at 5.81 Å", "energy_meV_per_magnetic_atom": -13.2}, {"order": "spins opposed in none of the Mn–Mn pairs at 3.30 Å, all at 4.11 Å and none at 5.81 Å (1.0 μB on Mn)", "energy_meV_per_magnetic_atom": -9.3}, {"order": "parallel spins (0.9 μB on Mn)", "energy_meV_per_magnetic_atom": 0}, {"order": "spins opposed in all of the Mn–Mn pairs at 3.30 Å, half at 4.11 Å and all at 5.81 Å (0.8 μB on Mn)", "energy_meV_per_magnetic_atom": 46}]}, "structure": {"cell": {"a": 5.821, "c": 3.304}, "sites": [["Ta", "4g", 0.18, 0.68, 0], ["Mn", "2b", 0, 0, 0.5], ["B", "4h", 0.3873, 0.8873, 0.5]], "relaxed_in": "r²SCAN", "starting_structure": "a calculated one, made by putting other elements into a structure from the Materials Project or the Crystallography Open Database and relaxing it with the learned potential PET-OMat"}, "ground_state": {"method": "r²SCAN", "program": "dft", "energy_above_hull_meV_per_atom": 10}, "notes_on_the_results": {"notes": ["By their coarse meshes of k-points, the list's energies can be several meV off.", "Spins are parallel out to 3.30 Å, and opposed in half of the Mn–Mn pairs at 4.12 Å and in half at 5.28 Å. The spins form alternating (110) layers, 4.1 Å apart.", "This is the lowest state found from 16 collinear starts. The list's distances and energies, per Mn, are from rougher runs with fewer k-points, on the structure relaxed from parallel spins. With the two compared states relaxed and with the full k-points, this state lies 27 meV per Mn below parallel spins. The list leaves out further states, from +7.3 up."]}}